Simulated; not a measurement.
{"material": "amorphous Ti₉₂Nb₈ oxide", "family": "optical oxide films and glasses", "design": {"base": "Ti", "second": "Nb", "second_percent": 8, "third": null, "third_percent": 0, "fourth": null, "fourth_percent": 0}, "nominal_atomic_percent": {"Nb": 2.63, "O": 67.11, "Ti": 30.26}, "method": "The learned potential PET-MAD-S 1.6 cooled 6 melts of about 100 atoms (starting temperature 2900 to 3000 K) at 63 to 67 K/ps, with its pressure corrected to DFT's, to 45% of their starting temperature, and then to 300 K in a few ps. r²SCAN+rVV10 then relaxed each glass's atoms and volume at 0 K. Springs kept the hot anions from pairing. So fast a quench leaves more disorder than a real glass has, and the composition may really crystallise or unmix. VASP then calculated the cells in r²SCAN+rVV10 at one k-point, without spin. A cell counts as relaxed if no force is over 0.15 eV/Å. A learned potential proposes how the ions follow a strain or a field, and directions in which it slides are pinned. That can leave one cell's modulus a fifth too high. The moduli are Voigt's averages, an upper bound. Neighbours are counted within 1.32 times the cation's usual distance to its three nearest anions, and their means are over the cations. The mean bond length averages each kind of bond's median. The formation energy is from the elements' crystals and molecules, whose runs had their own cutoff and k-meshes, with no correction. The electrons' responses are plain r²SCAN's. The spectrum is of independent electrons on a finer mesh, with the empty bands raised by HSE06's shift. Tauc's line is fitted where α is 30,000 to 200,000 per cm, and no gap is given where it ends well below the cells' lowest transitions. The index is at 633 nm, from ε∞ in a finite field, with that spectrum's dispersion.", "check_against_measurements": {"summary": "Against measurements on dense films and bulk glasses of oxides and oxynitrides, this method's mean error, and its root-mean-square error in a change, were: density 1% low and 5% (45 cases); Young's modulus 18% low and 21% (29 cases); index 1% high and 3% (34 cases); dielectric constant κ 3% low and 37% (76 cases); Tauc gap 13% low and 23% (31 cases, and 1 with no value). Over amorphous materials of all sorts, they were 1% high and 2% for 50 bond lengths, and 1% high and 13% for 53 coordination numbers. No formation energy or thermal conductivity was compared.", "properties": {"density": {"bar": "met", "least_change_taken_as_resolved": "12%"}, "Young's modulus": {"bar": "missed, with an error in a change of 21% (23% among films), against a bar of 11% and 64% for predicting no change", "least_change_taken_as_resolved": "26%"}, "refractive index": {"bar": "missed, with an error in a change of 4.1% among films, against a bar of 3.5% and 19% for predicting no change", "least_change_taken_as_resolved": "7%"}, "dielectric constant κ": {"bar": "missed, with an error in a change of 37% (45% among films), against a bar of 15% and 90% for predicting no change", "least_change_taken_as_resolved": "57%"}, "Tauc gap": {"bar": "missed, with an error in a change of 23%, against a bar of 9% and 39% for predicting no change", "least_change_taken_as_resolved": "26%"}, "mean bond length": {"bar": "missed, with an error in a change of 2.7% among films, against a bar of 2% and 22% for predicting no change", "least_change_taken_as_resolved": "4%"}, "mean coordination number": {"bar": "missed, with an error in a change of 13% (15% among films), against a bar of 10% and 69% for predicting no change", "least_change_taken_as_resolved": "17%"}}}, "density_g_per_cm3": {"mean": 4.037, "standard_error": 0.037, "cells": 6}, "youngs_modulus_gpa": {"mean": 112.448, "standard_error": 6.647, "cells": 6}, "refractive_index": {"mean": 2.436, "standard_error": 0.015, "cells": 4}, "static_dielectric_constant": {"mean": 30.732, "standard_error": 1.794, "cells": 4}, "tauc_gap_ev": {"mean": 3.937, "standard_error": 0.051, "cells": 4}, "mean_coordination": {"mean": 5.641, "standard_error": 0.06, "cells": 6}, "mean_bond_length_angstrom": {"mean": 1.941, "standard_error": 0.005, "cells": 6}, "formation_energy_ev_per_atom": {"mean": -3.245, "standard_error": 0.007, "cells": 6}, "reuss_lower_bound_on_youngs_modulus_gpa": 93.054, "neighbours": {"Nb": {"O": {"number": 5.875, "median_distance_angstrom": 1.983}}, "O": {"Nb": {"number": 0.233, "median_distance_angstrom": 1.983}, "Ti": {"number": 2.532, "median_distance_angstrom": 1.938}}, "Ti": {"O": {"number": 5.621, "median_distance_angstrom": 1.938}}}, "spectrum": {"note": "Near and below the gap it includes the defect states that so fast a quench leaves.", "photon_energy_ev": [2.9, 3.4, 3.9, 4.4, 4.9, 5.4, 5.9, 6.4, 6.9], "epsilon_2": [0.0, 0.0, 0.045, 1.068, 4.652, 7.304, 7.632, 7.121, 6.377]}, "notes_on_the_results": {"remarks": ["HSE06's highest filled and lowest empty levels at Γ, which may be a defect's, lie 3.98, 4.06, 3.82, 3.96 eV apart in the cells. It puts the six levels on each side of the gap 1.17 eV further apart, on average, than r²SCAN does.", "Tauc's line is fitted to the cells' mean r²SCAN spectrum of independent electrons, raised by that much, where α is 30,000 to 200,000 cm⁻¹. α first reaches 10,000 cm⁻¹ at 4.05 eV and 100,000 cm⁻¹ at 4.50 eV.", "The cells' own indices are 2.428, 2.426, 2.479, 2.411, and those cells' mean density is 4.029 g/cm³."]}, "run_times": ["melt and quench on the learned potential PET-MAD-S 1.6, 6 runs (100 to 101 atoms): 7,692 to 8,752 s each on 4 vCPUs (AMD EPYC).", "r²SCAN+rVV10 relaxation in VASP, 6 runs (100 to 101 atoms): 389 to 8,780 s each on 16 vCPUs (AMD EPYC, Intel Xeon).", "r²SCAN response to a field in VASP, 4 runs (100 to 101 atoms): 1,109 to 1,832 s each on 16 vCPUs (AMD EPYC, Intel Xeon).", "r²SCAN+rVV10 force constants in VASP, 4 runs (100 to 101 atoms): 768 to 2,057 s each on 16 vCPUs (AMD EPYC, Intel Xeon).", "r²SCAN+rVV10 elastic constants in VASP, 6 runs (100 to 101 atoms): 2,105 to 4,364 s each on 16 vCPUs (AMD EPYC, Intel Xeon).", "HSE06 levels in VASP, 4 runs (100 to 101 atoms): 173 to 356 s each on 16 vCPUs (AMD EPYC, Intel Xeon).", "r²SCAN optical spectrum in VASP, 4 runs (100 to 101 atoms): 622 to 1,093 s each on 16 vCPUs (AMD EPYC, Intel Xeon)."]}